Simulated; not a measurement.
{"formula": "MgVNi2", "space_group": "P4/mmm", "property": "magnetic ordering temperature, exchange couplings and magnons", "method": {"name": "r²SCAN linear response, with a classical Monte Carlo", "program": "The DFT code and UppASD 6.0.2"}, "notes": ["The spins are turned slightly, with all the electrons free to relax, and the energy is mapped on E = −Σ J e·e over pairs of unit vectors, so a positive J favours parallel spins.", "The response is on a k-mesh of 864 points, with 92 empty bands and a smearing of 0.1 eV.", "The Curie–Weiss temperature is much rougher than an ordering temperature, and can have the wrong sign where couplings compete.", "A coupling's neighbours are the number of such pairs that an atom of its first site has, on average."], "caution": "Some of these results are doubtful; see the notes after them.", "values": {"neel_temperature_K": 123, "mean_field_temperature_K": 205, "curie_weiss_temperature_K": -149, "model_keeps_the_order": true, "magnon_bandwidth_meV": 214, "fastest_magnon_speed_km_per_s": 53, "slowest_magnon_speed_km_per_s": 26, "mean_spins_with_what_they_induce_μB": {"V": 0.63}, "chief_couplings": [{"pair": "V–V", "distance_Å": 2.94, "neighbours": 4, "spins": "opposed", "J_meV": -10.2}, {"pair": "V–V", "distance_Å": 4.15, "neighbours": 4, "spins": "parallel", "J_meV": 3.1}, {"pair": "V–V", "distance_Å": 5.87, "neighbours": 4, "spins": "parallel", "J_meV": -0.7}, {"pair": "V–V", "distance_Å": 6.17, "neighbours": 2, "spins": "parallel", "J_meV": -1.5}, {"pair": "V–V", "distance_Å": 6.57, "neighbours": 8, "spins": "opposed", "J_meV": -0.37}, {"pair": "V–V", "distance_Å": 6.83, "neighbours": 8, "spins": "opposed", "J_meV": -0.6}, {"pair": "V–V", "distance_Å": 8.81, "neighbours": 4, "spins": "opposed", "J_meV": 0.9}]}, "structure": {"cell": {"a": 2.937, "c": 6.171}, "sites": [["Mg", "1a", 0, 0, 0], ["V", "1b", 0, 0, 0.5], ["Ni", "2h", 0.5, 0.5, 0.2958]], "relaxed_in": "r²SCAN", "starting_structure": "a calculated one from the Alexandria database"}, "ground_state": {"method": "r²SCAN", "program": "dft", "energy_above_hull_meV_per_atom": 72, "magnetic_order": "antiferromagnetic"}, "notes_on_the_results": {"notes": ["With all its spins parallel, the crystal lies 6.4 meV per spin above this order in r²SCAN, which is far less than in the model. So its spins don't follow the model, and none of these values can be relied on.", "In this calculation it is a metal.", "All of one atom's couplings add up to: V +53.1 meV. In such a sum each counts as positive where it favours this order. The model fades them out between 7 and 14 Å, and each sum is of the faded ones, though the chief couplings are given whole. In the model, parallel spins lie 46 meV per spin above this order, with the structure held.", "In the model this order is stable against every small turn, so no spiral, canting or other order lies lower.", "Moments this small change their size as they turn, which the model leaves out, so the temperatures may be wrong by a factor of two or more.", "The magnons are from linear spin-wave theory without anisotropy. The higher magnons would be broadened by the electrons' spin flips. The model holds these small moments at a fixed size, so its magnons may be far off.", "The remaining notes are on the crystal's structure and ground state.", "Only some starts reach its moments, and DFT often gives such a metal moments that the real one lacks, so this one's may not be real."]}, "run_times": {"this_property": ["r²SCAN single point (8 atoms, 150 k-points, spin-polarised, light settings): 8 s on 4 vCPUs (AMD EPYC).", "r²SCAN single point with exchange couplings (8 atoms, 864 k-points, spin-polarised): 8.4 min on 16 vCPUs (AMD EPYC).", "UppASD, classical Heisenberg Monte Carlo temperature scan with the model's ground state and spin waves (2 spins and 232 couplings per cell, supercells of some thousands of spins): 32 s on 16 vCPUs (AMD EPYC).", "Together these used 2.4 vCPU-hours."]}}